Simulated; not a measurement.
{"material": "ScAg₄ on Ga₂AsP(001)", "family": "metallic compounds on III–V and II–VI semiconductors", "design": {"semiconductor": "Ga2AsP", "face": "(001)", "contact": "ScAg4"}, "name": "ScAg₄ on Ga₂AsP(001)", "semiconductor": "Ga2AsP", "semiconductor_face": "(001)", "contact": "ScAg4", "contact_structure": "relaxed from COD 2105374", "contact_space_group": "I4/m", "spin": "none, so any magnetic order is left out", "terminating_element": null, "segregated_element": null, "method": "Periodic cells of alternating semiconductor and contact, each with two interfaces and its own orientation of the contact, which takes the strain. The learned potential PET-MAD chose each cell's endings and arrangement. Our DFT code then relaxed all but the semiconductor's middle in r²SCAN (PAW, 480 eV). A barrier joins r²SCAN's Fermi level to the bulk's HSE06 band edges through the electrostatic potential in that middle, with spin–orbit coupling in the valence edge. It and the interface energy are means of the cell's two interfaces. The interface energy is against the bulk semiconductor and the strained contact, whose strain energy is the learned potential's, at the chemical potentials given, which are in the middle of any range that is left free, and against the pure element for any added atoms. That with no reservoir has each cell at the potentials that favour it least, of those that the two crystals allow with the difference between the two mixed elements held as given. A relaxation has settled once its forces are under 0.12 eV/Å and the next step promises under 0.03 eV, or once they are under 0.35 eV/Å and two steps have gained under 0.03 eV.", "check_against_measurements": {"summary": "This method failed its comparison with measurements on such contacts. Against 47 published barriers of cleanly laid contacts on III–V crystals, nearly all pure metals and two on an antimony-covered face, it was 0.30 eV off (root mean square), and 0.19 eV too low on average. The difference between two contacts on one crystal was 0.22 eV off, which is worse than the 0.17 eV of predicting none, though the difference between two semiconductors under one metal did beat that. These compounds, the ordered alloys and interface energies are unchecked. So these values are this method's, and aren't known to be a real contact's.", "properties": {}}, "notes": ["arsenic's chemical potential is against its layers as r²SCAN relaxed them, which lie much further apart than in grey arsenic", "every interface is clean and at 0 K; the search lets the outer 3 to 4 Å of each crystal mix, which for a reactive metal can take up most or all of the contact, as that may be only 11 Å thick", "the search is short and can miss the lowest arrangement, and the barriers have no image lowering or band bending", "the k-mesh is shifted to leave out the zone's centre, so states at a band's very edge aren't sampled; a negative barrier means that the Fermi level lies in the band, and its size is rough", "VASP supplied the band edges' small steps from the k-mesh to the true extrema, and the spin–orbit shift", "the two mixed elements' chemical potentials differ as the energies of formation of GaAs and GaP do, or as nearly as the contact allows", "Ga₂AsP is an ordered crystal, which stands for the alloy with equal parts"], "caution": "Some of these results are doubtful; see the notes after them.", "electron_barrier_eV": 0.9, "hole_barrier_eV": 0.9, "hse06_band_gap_eV": 1.81, "interface_energy_J_per_m2": 0.15, "interface_energy_with_no_reservoir_J_per_m2": 0.64, "values_are": "means over the cells", "cells_without_a_result": 0, "barrier_standard_error_eV": 0.1, "barrier_standard_error_is": "from the 0.14 eV by which such a contact's cells usually scatter", "chemical_potentials_against_the_elements_eV": {"Ga": -0.44, "As": -0.44, "P": -0.59, "Sc": -0.49, "Ag": -0.12}, "cells": [{"contact_face": "(110)", "contact_strains_percent": [3.7, -5.8], "area_angstrom2": 92.7, "formula": "Ag60As31Ga54P29Sc23", "electron_barrier_eV": 0.87, "hole_barrier_eV": 0.93, "interface_energy_J_per_m2": -0.01, "rough_electron_barriers_at_the_semiconductors_upper_and_lower_faces_from_the_field_in_its_middle_eV": [0.81, 0.94], "k_mesh": [4, 2, 1], "largest_force_eV_per_angstrom": 0.064, "relaxation_settled": true, "thickest_mixed_layer_angstrom": 1.9, "contact_atoms": 83, "contact_atoms_over_3.6_angstrom_from_the_semiconductors": 50, "structure_from_the_learned_potential": {"lattice_angstrom": [[7.861, 0.0, 0.0], [0.0, 11.792, 0.0], [1.771, 4.289, 42.89]], "species": ["Ag", "Ag", "Ag", "Ag", "Ag", "Ag", "Ag", "Ag", "Ag", "Ag", "Ag", "Ag", "Ag", "Ag", "P", "Sc", "Sc", "As", "Sc", "P", "P", "P", "P", "Sc", "Sc", "Ag", "Sc", "Ga", "Ga", "Ga", "Ga", "Ga", "Ga", "As", "As", "As", "As", "As", "As", "Ga", "Ga", "Ga", "Ga", "Ga", "Ga", "P", "P", "P", "P", "P", "P", "Ga", "Ga", "Ga", "Ga", "Ga", "Ga", "As", "As", "As", "As", "As", "As", "Ga", "Ga", "Ga", "Ga", "Ga", "Ga", "P", "P", "P", "P", "P", "P", "Ga", "Ga", "Ga", "Ga", "Ga", "Ga", "As", "As", "As", "As", "As", "As", "Ga", "Ga", "Ga", "Ga", "Ga", "Ga", "P", "P", "P", "P", "P", "P", "Ga", "Ga", "Ga", "Ga", "Ga", "Ga", "As", "As", "As", "As", "As", "As", "Ga", "Ga", "Ga", "Ga", "Ga", "Ga", "P", "P", "P", "P", "P", "P", "Ga", "Ga", "Ga", "Ga", "Ga", "Ga", "Sc", "As", "As", "Sc", "As", "As", "As", "Sc", "Sc", "As", "Sc", "Sc", "Sc", "Ag", "Ag", "Ag", "Ag", "Ag", "Ag", "Ag", "Ag", "Ag", "Ag", "Ag", "Ag", "Ag", "Ag", "Ag", "Ag", "Ag", "Ag", "Ag", "Ag", "Sc", "Sc", "Sc", "Sc", "Sc", "Ag", "Ag", "Ag", "Ag", "Ag", "Ag", "Ag", "Ag", "Ag", "Ag", "Ag", "Ag", "Ag", "Ag", "Ag", "Ag", "Ag", "Ag", "Ag", "Ag", "Sc", "Sc", "Sc", "Sc", "Sc", "Ag", "Ag", "Ag", "Ag", "Ag"], "cartesian_positions_angstrom": [[1.732, 9.096, -17.009], [3.234, 2.023, -16.985], [7.793, 4.381, -16.924], [4.871, 6.709, -16.709], [6.564, 11.429, -16.75], [6.026, 2.334, -16.027], [4.331, 9.364, -15.96], [7.636, 6.913, -15.912], [2.967, 4.582, -15.943], [1.549, 11.672, -15.896], [1.106, 2.574, -15.227], [4.24, 0.299, -15.083], [2.564, 7.301, -15.009], [0.187, 9.472, -14.732], [5.768, 10.244, -14.06], [6.655, 4.463, -13.95], [5.425, 7.721, -13.721], [4.095, 5.404, -13.698], [7.189, 0.643, -13.815], [5.116, 2.239, -13.54], [7.86, 6.881, -13.315], [1.498, 11.288, -12.921], [0.886, 3.371, -12.874], [3.846, 10.346, -12.374], [2.837, 1.757, -12.455], [1.836, 8.506, -12.565], [1.991, 5.613, -12.092], [4.798, 4.09, -11.428], [5.323, 0.645, -11.606], [6.898, 7.775, -11.172], [4.153, 7.913, -11.098], [7.732, 11.73, -11.077], [7.304, 3.832, -11.003], [4.024, 2.141, -9.939], [-0.032, 9.686, -9.818], [3.882, 5.878, -9.808], [3.973, 9.995, -9.74], [7.856, 5.902, -9.794], [0.05, 1.909, -9.642], [1.989, 9.792, -8.371], [5.903, 9.827, -8.299], [5.876, 5.874, -8.295], [1.948, 5.921, -8.27], [2.05, 1.989, -8.289], [5.903, 1.933, -8.27], [5.885, -0.017, -6.943], [5.885, 3.915, -6.961], [5.889, 7.851, -6.968], [1.977, 11.777, -7.0], [1.984, 3.945, -6.96], [1.965, 7.88, -6.96], [0.0, 0.0, -5.61], [0.0, 3.931, -5.61], [0.0, 7.862, -5.61], [3.93, 11.792, -5.61], [3.93, 3.931, -5.61], [3.93, 7.862, -5.61], [0.0, 1.965, -4.171], [0.0, 5.896, -4.171], [0.0, 9.827, -4.171], [3.93, 1.965, -4.171], [3.93, 5.896, -4.171], [3.93, 9.827, -4.171], [5.896, 1.965, -2.731], [5.896, 5.896, -2.731], [5.896, 9.827, -2.731], [1.965, 1.965, -2.731], [1.965, 5.896, -2.731], [1.965, 9.827, -2.731], [5.896, 0.0, -1.39], [5.896, 3.931, -1.39], [5.896, 7.862, -1.39], [1.965, 11.792, -1.39], [1.965, 3.931, -1.39], [1.965, 7.862, -1.39], [0.0, 0.0, -0.048], [0.0, 3.931, -0.048], [0.0, 7.862, -0.048], [3.93, 11.792, -0.048], [3.93, 3.931, -0.048], [3.93, 7.862, -0.048], [0.0, 1.965, 1.39], [0.0, 5.896, 1.39], [0.0, 9.827, 1.39], [3.93, 1.965, 1.39], [3.93, 5.896, 1.39], [3.93, 9.827, 1.39], [5.896, 1.965, 2.83], [5.896, 5.896, 2.83], [5.896, 9.827, 2.83], [1.965, 1.965, 2.83], [1.965, 5.896, 2.83], [1.965, 9.827, 2.83], [5.896, 0.0, 4.172], [5.896, 3.931, 4.172], [5.896, 7.862, 4.172], [1.965, 11.792, 4.172], [1.965, 3.931, 4.172], [1.965, 7.862, 4.172], [0.0, 0.0, 5.513], [0.0, 3.931, 5.513], [0.0, 7.862, 5.513], [3.93, 11.792, 5.513], [3.93, 3.931, 5.513], [3.93, 7.862, 5.513], [0.023, 1.973, 6.968], [0.002, 5.897, 6.955], [0.012, 9.828, 6.961], [3.931, 1.963, 6.991], [3.896, 5.886, 6.955], [3.903, 9.827, 6.924], [5.86, 9.908, 8.312], [5.878, 5.886, 8.339], [1.983, 9.864, 8.402], [5.924, 1.997, 8.391], [1.945, 5.88, 8.418], [1.962, 1.966, 8.454], [5.881, 7.909, 9.554], [5.965, 11.81, 9.727], [5.994, 3.97, 9.716], [1.965, 11.76, 9.834], [1.948, 7.854, 9.832], [1.954, 3.974, 9.906], [4.013, 11.845, 11.055], [0.004, 10.986, 11.002], [-0.042, 3.204, 11.185], [7.662, 8.18, 11.085], [4.082, 3.828, 11.056], [4.087, 8.002, 11.048], [1.777, 6.213, 11.998], [4.178, 1.925, 12.652], [4.348, 9.965, 12.6], [6.962, 9.57, 13.328], [4.428, 5.916, 12.537], [0.198, 0.148, 13.421], [0.733, 4.301, 13.534], [6.7, 2.344, 13.643], [6.806, 6.203, 13.989], [1.324, 8.155, 13.944], [3.983, 7.942, 14.338], [3.309, 3.875, 14.205], [2.297, 10.701, 14.359], [4.998, 10.826, 15.388], [2.024, 6.165, 15.628], [1.369, 1.535, 15.462], [5.672, 3.922, 15.71], [6.545, 8.453, 15.826], [0.513, 4.002, 16.37], [7.629, 11.104, 16.324], [4.095, 1.599, 16.096], [4.84, 6.331, 16.513], [1.505, 8.787, 16.601], [6.727, 1.826, 17.221], [3.236, 4.123, 17.285], [2.455, 11.341, 17.288], [-0.185, 6.492, 17.466], [4.239, 8.917, 17.365], [5.154, 11.426, 18.132], [6.032, 4.374, 18.428], [7.215, 9.141, 18.461], [1.554, 2.027, 18.243], [2.649, 6.714, 18.367], [7.705, 11.768, 19.255], [0.963, 4.578, 19.264], [2.259, 9.32, 19.355], [4.332, 2.172, 19.124], [5.474, 6.992, 19.335], [7.067, 2.508, 20.253], [0.462, 7.19, 20.272], [2.592, 0.157, 20.195], [3.758, 4.792, 20.193], [5.064, 9.609, 20.287], [5.366, 0.4, 21.163], [6.596, 5.077, 21.22], [0.086, 9.794, 21.263], [2.029, 2.705, 21.154], [3.307, 7.404, 21.206], [0.241, 0.624, 22.147], [1.559, 5.295, 22.138], [2.966, 10.007, 22.177], [4.806, 2.944, 22.123], [6.151, 7.67, 22.158], [5.841, 10.26, 23.151], [7.634, 3.17, 23.131], [1.157, 7.908, 23.108], [3.026, 0.819, 23.068], [4.381, 5.545, 23.06], [0.87, 10.558, 24.126], [2.564, 3.438, 24.05], [3.969, 8.154, 24.079], [5.79, 1.053, 24.096], [7.241, 5.786, 24.07], [0.686, 1.364, 25.138], [2.167, 6.035, 25.053], [3.735, 10.749, 25.086], [5.411, 3.719, 24.972], [6.817, 8.447, 25.005]]}, "structure_relaxed_in_r2scan": {"lattice_angstrom": [[7.861, 0.0, 0.0], [0.0, 11.792, 0.0], [1.688, 4.21, 42.874]], "species": ["Ag", "Ag", "Ag", "Ag", "Ag", "Ag", "Ag", "Ag", "Ag", "Ag", "Ag", "Ag", "Ag", "Ag", "P", "Sc", "Sc", "As", "Sc", "P", "P", "P", "P", "Sc", "Sc", "Ag", "Sc", "Ga", "Ga", "Ga", "Ga", "Ga", "Ga", "As", "As", "As", "As", "As", "As", "Ga", "Ga", "Ga", "Ga", "Ga", "Ga", "P", "P", "P", "P", "P", "P", "Ga", "Ga", "Ga", "Ga", "Ga", "Ga", "As", "As", "As", "As", "As", "As", "Ga", "Ga", "Ga", "Ga", "Ga", "Ga", "P", "P", "P", "P", "P", "P", "Ga", "Ga", "Ga", "Ga", "Ga", "Ga", "As", "As", "As", "As", "As", "As", "Ga", "Ga", "Ga", "Ga", "Ga", "Ga", "P", "P", "P", "P", "P", "P", "Ga", "Ga", "Ga", "Ga", "Ga", "Ga", "As", "As", "As", "As", "As", "As", "Ga", "Ga", "Ga", "Ga", "Ga", "Ga", "P", "P", "P", "P", "P", "P", "Ga", "Ga", "Ga", "Ga", "Ga", "Ga", "Sc", "As", "As", "Sc", "As", "As", "As", "Sc", "Sc", "As", "Sc", "Sc", "Sc", "Ag", "Ag", "Ag", "Ag", "Ag", "Ag", "Ag", "Ag", "Ag", "Ag", "Ag", "Ag", "Ag", "Ag", "Ag", "Ag", "Ag", "Ag", "Ag", "Ag", "Sc", "Sc", "Sc", "Sc", "Sc", "Ag", "Ag", "Ag", "Ag", "Ag", "Ag", "Ag", "Ag", "Ag", "Ag", "Ag", "Ag", "Ag", "Ag", "Ag", "Ag", "Ag", "Ag", "Ag", "Ag", "Sc", "Sc", "Sc", "Sc", "Sc", "Ag", "Ag", "Ag", "Ag", "Ag"], "cartesian_positions_angstrom": [[1.812, 9.156, -16.975], [3.376, 2.092, -17.024], [7.91, 4.477, -16.902], [4.97, 6.802, -16.72], [6.62, 11.533, -16.815], [6.09, 2.424, -16.066], [4.412, 9.431, -15.906], [7.693, 6.993, -15.869], [3.161, 4.671, -15.971], [1.633, 11.752, -15.995], [1.325, 2.709, -15.263], [4.318, 0.33, -15.133], [2.633, 7.306, -15.03], [0.104, 9.651, -14.844], [5.76, 10.359, -13.863], [6.69, 4.494, -13.921], [5.447, 7.773, -13.71], [4.163, 5.405, -13.59], [7.461, 0.819, -14.008], [5.219, 2.249, -13.599], [7.85, 6.868, -13.299], [1.525, 11.282, -12.912], [0.895, 3.288, -12.864], [3.774, 10.306, -12.257], [2.959, 1.714, -12.421], [1.77, 8.484, -12.6], [1.97, 5.553, -12.143], [4.794, 3.979, -11.39], [5.523, 0.463, -12.031], [6.935, 7.764, -11.146], [4.153, 7.852, -11.09], [7.775, 11.764, -11.136], [7.296, 3.798, -11.001], [3.928, 1.978, -9.917], [-0.06, 9.718, -9.818], [3.888, 5.824, -9.802], [3.95, 9.939, -9.683], [7.85, 5.885, -9.773], [0.018, 1.896, -9.624], [1.951, 9.803, -8.349], [5.895, 9.814, -8.277], [5.869, 5.843, -8.275], [1.956, 5.918, -8.273], [2.044, 2.039, -8.303], [5.835, 1.881, -8.32], [5.882, -0.03, -6.926], [5.877, 3.87, -6.966], [5.894, 7.832, -6.955], [1.968, 11.804, -6.991], [1.966, 3.961, -6.935], [1.959, 7.879, -6.95], [0.0, 0.0, -5.61], [0.0, 3.931, -5.61], [0.0, 7.862, -5.61], [3.93, 11.792, -5.61], [3.93, 3.931, -5.61], [3.93, 7.862, -5.61], [0.0, 1.965, -4.171], [0.0, 5.896, -4.171], [0.0, 9.827, -4.171], [3.93, 1.965, -4.171], [3.93, 5.896, -4.171], [3.93, 9.827, -4.171], [5.896, 1.965, -2.731], [5.896, 5.896, -2.731], [5.896, 9.827, -2.731], [1.965, 1.965, -2.731], [1.965, 5.896, -2.731], [1.965, 9.827, -2.731], [5.896, 0.0, -1.39], [5.896, 3.931, -1.39], [5.896, 7.862, -1.39], [1.965, 11.792, -1.39], [1.965, 3.931, -1.39], [1.965, 7.862, -1.39], [0.0, 0.0, -0.048], [0.0, 3.931, -0.048], [0.0, 7.862, -0.048], [3.93, 11.792, -0.048], [3.93, 3.931, -0.048], [3.93, 7.862, -0.048], [0.0, 1.965, 1.39], [0.0, 5.896, 1.39], [0.0, 9.827, 1.39], [3.93, 1.965, 1.39], [3.93, 5.896, 1.39], [3.93, 9.827, 1.39], [5.896, 1.965, 2.83], [5.896, 5.896, 2.83], [5.896, 9.827, 2.83], [1.965, 1.965, 2.83], [1.965, 5.896, 2.83], [1.965, 9.827, 2.83], [5.896, 0.0, 4.172], [5.896, 3.931, 4.172], [5.896, 7.862, 4.172], [1.965, 11.792, 4.172], [1.965, 3.931, 4.172], [1.965, 7.862, 4.172], [0.0, 0.0, 5.513], [0.0, 3.931, 5.513], [0.0, 7.862, 5.513], [3.93, 11.792, 5.513], [3.93, 3.931, 5.513], [3.93, 7.862, 5.513], [0.025, 1.972, 6.969], [-0.003, 5.894, 6.957], [0.008, 9.828, 6.96], [3.95, 1.963, 6.979], [3.904, 5.887, 6.955], [3.907, 9.83, 6.912], [5.851, 9.887, 8.328], [5.878, 5.876, 8.367], [1.991, 9.862, 8.396], [5.929, 2.002, 8.418], [1.947, 5.86, 8.423], [1.985, 1.954, 8.437], [5.852, 7.896, 9.586], [5.944, 11.799, 9.727], [5.994, 3.974, 9.763], [1.967, 11.762, 9.813], [1.932, 7.855, 9.783], [1.975, 3.933, 9.866], [3.994, 11.855, 11.076], [0.0, 11.037, 10.993], [0.026, 3.176, 11.141], [7.698, 8.242, 11.022], [4.057, 3.84, 11.089], [4.03, 7.953, 11.059], [1.753, 6.292, 12.07], [4.178, 1.928, 12.661], [4.314, 9.932, 12.585], [6.937, 9.543, 13.3], [4.403, 5.92, 12.606], [0.165, 0.12, 13.424], [0.727, 4.306, 13.461], [6.711, 2.367, 13.578], [6.792, 6.141, 14.136], [1.284, 8.156, 14.014], [3.975, 7.962, 14.396], [3.294, 3.874, 14.239], [2.263, 10.679, 14.349], [4.924, 10.804, 15.452], [2.059, 6.136, 15.693], [1.316, 1.529, 15.486], [5.65, 3.887, 15.663], [6.518, 8.471, 15.816], [0.481, 3.998, 16.38], [7.591, 11.087, 16.327], [4.04, 1.598, 16.125], [4.85, 6.293, 16.53], [1.541, 8.779, 16.63], [6.672, 1.797, 17.218], [3.235, 4.109, 17.306], [2.41, 11.338, 17.294], [-0.184, 6.497, 17.434], [4.293, 8.892, 17.424], [5.088, 11.441, 18.172], [6.038, 4.357, 18.382], [7.269, 9.129, 18.449], [1.527, 2.029, 18.236], [2.695, 6.716, 18.394], [7.647, 11.768, 19.266], [0.97, 4.591, 19.263], [2.314, 9.333, 19.38], [4.309, 2.185, 19.145], [5.527, 6.99, 19.329], [7.049, 2.518, 20.254], [0.51, 7.208, 20.271], [2.527, 0.174, 20.219], [3.778, 4.805, 20.207], [5.148, 9.609, 20.286], [5.307, 0.402, 21.166], [6.619, 5.084, 21.196], [0.16, 9.811, 21.266], [2.017, 2.718, 21.159], [3.366, 7.417, 21.211], [0.19, 0.63, 22.152], [1.592, 5.316, 22.135], [3.043, 10.025, 22.182], [4.806, 2.945, 22.121], [6.206, 7.677, 22.14], [5.896, 10.272, 23.131], [7.656, 3.172, 23.112], [1.212, 7.932, 23.099], [2.986, 0.82, 23.075], [4.414, 5.531, 23.042], [0.905, 10.568, 24.123], [2.583, 3.437, 24.041], [4.028, 8.153, 24.06], [5.765, 1.049, 24.089], [7.268, 5.804, 24.024], [0.665, 1.374, 25.161], [2.18, 6.07, 25.03], [3.742, 10.737, 25.072], [5.445, 3.696, 24.95], [6.858, 8.465, 24.96]]}}, {"contact_face": "(001)", "contact_strains_percent": [-5.9, -5.9], "area_angstrom2": 77.2, "formula": "Ag41As25Ga45P25Sc14", "electron_barrier_eV": 0.93, "hole_barrier_eV": 0.88, "interface_energy_J_per_m2": 0.31, "k_mesh": [4, 4, 1], "largest_force_eV_per_angstrom": 0.043, "relaxation_settled": true, "thickest_mixed_layer_angstrom": 4.6, "contact_atoms": 55, "contact_atoms_over_3.6_angstrom_from_the_semiconductors": 22, "structure_from_the_learned_potential": {"lattice_angstrom": [[-7.861, 3.931, 0.0], [-3.93, -7.861, 0.0], [-1.486, 1.876, 39.313]], "species": ["P", "Ag", "Ag", "Sc", "Ag", "Ag", "Ag", "Ag", "Ag", "Ag", "Ga", "P", "Ag", "Sc", "Ag", "Sc", "Sc", "Sc", "P", "P", "P", "Ag", "Ga", "Ga", "Ga", "Ga", "As", "As", "As", "As", "As", "Ga", "Ga", "Ga", "Ga", "Ga", "P", "P", "P", "P", "P", "Ga", "Ga", "Ga", "Ga", "Ga", "As", "As", "As", "As", "As", "Ga", "Ga", "Ga", "Ga", "Ga", "P", "P", "P", "P", "P", "Ga", "Ga", "Ga", "Ga", "Ga", "As", "As", "As", "As", "As", "Ga", "Ga", "Ga", "Ga", "Ga", "P", "P", "P", "P", "P", "Ga", "Ga", "Ga", "Ga", "Ga", "As", "As", "As", "As", "As", "Ga", "Ga", "Ga", "Ga", "Ga", "P", "P", "P", "P", "P", "Ga", "Ga", "Ga", "Ga", "Ga", "As", "As", "As", "Sc", "Ag", "As", "Sc", "Sc", "Sc", "Ag", "Ag", "As", "Ag", "Ag", "Ag", "Ag", "Ag", "Sc", "Ag", "Ag", "Ag", "Ag", "Ag", "Ag", "Sc", "Sc", "Ag", "Ag", "Ag", "Ag", "Ag", "Ag", "Ag", "Ag", "Sc", "Sc", "Ag", "Ag", "Ag", "Ag", "Ag", "Ag", "Ag", "Ag"], "cartesian_positions_angstrom": [[-7.281, 0.756, -16.177], [-4.962, -2.373, -15.982], [-10.55, -1.717, -16.038], [-2.045, -2.879, -15.956], [-7.191, 3.442, -15.953], [-5.499, -5.176, -15.9], [-8.236, -4.717, -15.831], [-7.698, -1.77, -15.824], [-2.082, -0.038, -15.562], [-4.814, 0.371, -15.464], [-9.091, -2.988, -14.056], [-4.009, -3.976, -14.053], [-6.469, -3.38, -13.6], [-7.303, 1.6, -13.656], [-9.441, -0.356, -13.399], [-4.033, -6.528, -13.594], [-3.576, -1.569, -13.337], [-7.894, -5.866, -13.002], [-5.587, -0.091, -12.645], [-2.007, 0.181, -12.35], [-10.063, -4.284, -12.349], [-4.003, -3.993, -11.534], [-7.855, -0.117, -11.422], [-7.743, -3.751, -11.293], [-3.939, 0.06, -10.827], [-0.124, -0.055, -10.825], [-3.914, -2.091, -9.821], [-3.932, -5.798, -9.763], [-7.865, -1.909, -9.77], [-7.88, 1.767, -9.738], [-7.856, -5.708, -9.69], [-5.864, -1.969, -8.342], [-9.856, -1.957, -8.313], [-1.996, -2.011, -8.299], [-5.849, -5.881, -8.278], [-5.93, 1.975, -8.282], [-9.834, -3.92, -6.964], [-1.968, -3.949, -6.944], [-5.896, -3.913, -6.957], [-5.884, -0.008, -6.972], [-1.966, -0.017, -6.978], [-7.861, -3.931, -5.61], [-7.861, 0.0, -5.61], [-3.93, -3.931, -5.61], [-3.93, 0.0, -5.61], [0.0, 0.0, -5.61], [-7.861, -1.965, -4.171], [-7.861, 1.965, -4.171], [-3.93, -1.965, -4.171], [-3.93, 1.965, -4.171], [-3.93, -5.896, -4.171], [-9.826, -1.965, -2.731], [-1.965, -1.965, -2.731], [-5.896, -1.965, -2.731], [-5.896, 1.965, -2.731], [-5.896, -5.896, -2.731], [-9.826, -3.931, -1.39], [-1.965, -3.931, -1.39], [-5.896, -3.931, -1.39], [-5.896, 0.0, -1.39], [-1.965, 0.0, -1.39], [-7.861, -3.931, -0.048], [-7.861, 0.0, -0.048], [-3.93, -3.931, -0.048], [-3.93, 0.0, -0.048], [0.0, 0.0, -0.048], [-7.861, -1.965, 1.39], [-7.861, 1.965, 1.39], [-3.93, -1.965, 1.39], [-3.93, 1.965, 1.39], [-3.93, -5.896, 1.39], [-9.826, -1.965, 2.83], [-1.965, -1.965, 2.83], [-5.896, -1.965, 2.83], [-5.896, 1.965, 2.83], [-5.896, -5.896, 2.83], [-9.826, -3.931, 4.172], [-1.965, -3.931, 4.172], [-5.896, -3.931, 4.172], [-5.896, 0.0, 4.172], [-1.965, 0.0, 4.172], [-7.861, -3.931, 5.513], [-7.861, 0.0, 5.513], [-3.93, -3.931, 5.513], [-3.93, 0.0, 5.513], [0.0, 0.0, 5.513], [-7.86, -1.978, 6.958], [-7.87, 1.972, 6.926], [-3.922, -1.966, 6.988], [-3.893, 1.955, 6.969], [-3.96, -5.882, 6.956], [-5.902, 1.936, 8.316], [-9.851, -1.933, 8.348], [-1.928, -1.893, 8.404], [-5.906, -2.008, 8.406], [-5.878, -5.914, 8.458], [-9.93, -3.941, 9.61], [-9.779, 0.058, 9.708], [-5.944, -0.027, 9.686], [-1.871, 0.006, 9.857], [-5.866, -3.963, 9.854], [-8.033, -3.85, 10.921], [-3.967, -0.002, 10.963], [-7.867, -0.04, 11.101], [-3.719, -3.89, 11.187], [-11.646, -3.856, 11.316], [-4.295, 1.97, 12.363], [-4.131, -1.799, 12.608], [-8.138, -2.068, 12.662], [-5.805, -4.749, 12.725], [-3.016, -5.783, 12.78], [-7.881, 1.676, 12.89], [-6.067, -0.401, 13.938], [-10.033, -4.433, 13.941], [-2.054, -1.22, 14.253], [-9.169, -0.271, 14.574], [-4.066, -3.565, 14.695], [-4.765, -6.635, 14.707], [-7.021, -3.155, 14.802], [-7.548, -6.047, 14.799], [-7.684, 1.151, 16.466], [-2.873, -5.329, 16.691], [-5.264, -1.99, 16.681], [-5.73, -4.871, 16.729], [-8.632, -4.347, 16.775], [-11.368, -4.035, 16.759], [-2.536, -2.58, 16.811], [-5.08, 0.73, 16.811], [-2.387, 0.18, 16.841], [-7.997, -1.568, 16.866], [-9.676, -2.865, 19.01], [-3.835, -0.913, 18.976], [-6.169, 2.253, 19.02], [-4.167, -3.728, 18.918], [-6.554, -0.468, 19.03], [-4.624, -6.433, 18.971], [-6.883, -3.219, 18.961], [-1.021, -1.333, 18.91], [-7.386, -5.947, 18.986], [-9.273, -0.123, 19.012], [-7.684, 1.124, 21.235], [-5.856, -4.86, 21.178], [-8.102, -1.674, 21.242], [-2.214, 0.21, 21.075], [-8.615, -4.422, 21.354], [-2.644, -2.545, 21.08], [-4.89, 0.705, 21.312], [-2.988, -5.234, 21.19], [-5.356, -2.083, 21.188], [-11.286, -3.971, 21.156]]}, "structure_relaxed_in_r2scan": {"lattice_angstrom": [[-7.861, 3.931, 0.0], [-3.93, -7.861, 0.0], [-1.486, 1.864, 39.366]], "species": ["P", "Ag", "Ag", "Sc", "Ag", "Ag", "Ag", "Ag", "Ag", "Ag", "Ga", "P", "Ag", "Sc", "Ag", "Sc", "Sc", "Sc", "P", "P", "P", "Ag", "Ga", "Ga", "Ga", "Ga", "As", "As", "As", "As", "As", "Ga", "Ga", "Ga", "Ga", "Ga", "P", "P", "P", "P", "P", "Ga", "Ga", "Ga", "Ga", "Ga", "As", "As", "As", "As", "As", "Ga", "Ga", "Ga", "Ga", "Ga", "P", "P", "P", "P", "P", "Ga", "Ga", "Ga", "Ga", "Ga", "As", "As", "As", "As", "As", "Ga", "Ga", "Ga", "Ga", "Ga", "P", "P", "P", "P", "P", "Ga", "Ga", "Ga", "Ga", "Ga", "As", "As", "As", "As", "As", "Ga", "Ga", "Ga", "Ga", "Ga", "P", "P", "P", "P", "P", "Ga", "Ga", "Ga", "Ga", "Ga", "As", "As", "As", "Sc", "Ag", "As", "Sc", "Sc", "Sc", "Ag", "Ag", "As", "Ag", "Ag", "Ag", "Ag", "Ag", "Sc", "Ag", "Ag", "Ag", "Ag", "Ag", "Ag", "Sc", "Sc", "Ag", "Ag", "Ag", "Ag", "Ag", "Ag", "Ag", "Ag", "Sc", "Sc", "Ag", "Ag", "Ag", "Ag", "Ag", "Ag", "Ag", "Ag"], "cartesian_positions_angstrom": [[-7.217, 0.712, -16.166], [-4.933, -2.336, -15.982], [-10.559, -1.697, -16.038], [-1.975, -2.872, -15.967], [-7.168, 3.421, -15.962], [-5.523, -5.179, -15.901], [-8.223, -4.704, -15.832], [-7.708, -1.808, -15.89], [-2.068, -0.048, -15.605], [-4.769, 0.398, -15.467], [-9.104, -2.958, -14.078], [-4.022, -3.989, -14.056], [-6.482, -3.344, -13.598], [-7.302, 1.547, -13.677], [-9.467, -0.358, -13.355], [-4.085, -6.547, -13.625], [-3.481, -1.596, -13.291], [-7.896, -5.882, -12.994], [-5.559, -0.112, -12.625], [-2.024, 0.222, -12.268], [-10.09, -4.294, -12.399], [-4.045, -4.019, -11.559], [-7.846, -0.092, -11.39], [-7.737, -3.756, -11.283], [-3.959, 0.055, -10.79], [-0.097, -0.043, -10.834], [-3.925, -2.102, -9.805], [-3.929, -5.8, -9.739], [-7.869, -1.908, -9.756], [-7.879, 1.79, -9.71], [-7.877, -5.71, -9.664], [-5.873, -1.972, -8.331], [-9.852, -1.946, -8.304], [-2.0, -2.009, -8.298], [-5.858, -5.883, -8.277], [-5.934, 1.98, -8.261], [-9.832, -3.91, -6.947], [-1.969, -3.942, -6.931], [-5.896, -3.916, -6.945], [-5.888, -0.011, -6.958], [-1.969, -0.015, -6.968], [-7.861, -3.931, -5.61], [-7.861, 0.0, -5.61], [-3.93, -3.931, -5.61], [-3.93, 0.0, -5.61], [0.0, 0.0, -5.61], [-7.861, -1.965, -4.171], [-7.861, 1.965, -4.171], [-3.93, -1.965, -4.171], [-3.93, 1.965, -4.171], [-3.93, -5.896, -4.171], [-9.826, -1.965, -2.731], [-1.965, -1.965, -2.731], [-5.896, -1.965, -2.731], [-5.896, 1.965, -2.731], [-5.896, -5.896, -2.731], [-9.826, -3.931, -1.39], [-1.965, -3.931, -1.39], [-5.896, -3.931, -1.39], [-5.896, 0.0, -1.39], [-1.965, 0.0, -1.39], [-7.861, -3.931, -0.048], [-7.861, 0.0, -0.048], [-3.93, -3.931, -0.048], [-3.93, 0.0, -0.048], [0.0, 0.0, -0.048], [-7.861, -1.965, 1.39], [-7.861, 1.965, 1.39], [-3.93, -1.965, 1.39], [-3.93, 1.965, 1.39], [-3.93, -5.896, 1.39], [-9.826, -1.965, 2.83], [-1.965, -1.965, 2.83], [-5.896, -1.965, 2.83], [-5.896, 1.965, 2.83], [-5.896, -5.896, 2.83], [-9.826, -3.931, 4.172], [-1.965, -3.931, 4.172], [-5.896, -3.931, 4.172], [-5.896, 0.0, 4.172], [-1.965, 0.0, 4.172], [-7.861, -3.931, 5.513], [-7.861, 0.0, 5.513], [-3.93, -3.931, 5.513], [-3.93, 0.0, 5.513], [0.0, 0.0, 5.513], [-7.858, -1.971, 6.946], [-7.869, 1.973, 6.919], [-3.919, -1.963, 6.973], [-3.884, 1.956, 6.967], [-3.952, -5.88, 6.945], [-5.898, 1.95, 8.319], [-9.843, -1.932, 8.352], [-1.928, -1.891, 8.406], [-5.902, -1.992, 8.397], [-5.861, -5.902, 8.468], [-9.894, -3.934, 9.606], [-9.774, 0.062, 9.702], [-5.939, -0.01, 9.665], [-1.854, 0.014, 9.836], [-5.834, -3.925, 9.827], [-7.982, -3.839, 10.912], [-3.956, 0.022, 10.931], [-7.858, -0.03, 11.094], [-3.718, -3.89, 11.202], [-11.632, -3.876, 11.306], [-4.277, 1.984, 12.309], [-4.125, -1.744, 12.583], [-8.156, -2.047, 12.639], [-5.825, -4.686, 12.764], [-3.044, -5.803, 12.776], [-7.846, 1.676, 12.891], [-6.093, -0.464, 13.966], [-9.997, -4.455, 13.927], [-2.045, -1.244, 14.281], [-9.218, -0.273, 14.585], [-4.096, -3.522, 14.701], [-4.806, -6.639, 14.679], [-7.055, -3.188, 14.803], [-7.555, -6.09, 14.761], [-7.708, 1.136, 16.506], [-2.884, -5.343, 16.728], [-5.276, -1.996, 16.691], [-5.742, -4.886, 16.707], [-8.655, -4.344, 16.758], [-11.381, -4.052, 16.721], [-2.546, -2.6, 16.82], [-5.101, 0.735, 16.788], [-2.405, 0.162, 16.844], [-7.999, -1.576, 16.859], [-9.681, -2.899, 19.045], [-3.837, -0.92, 18.988], [-6.163, 2.218, 19.026], [-4.185, -3.739, 18.933], [-6.574, -0.491, 19.035], [-4.628, -6.432, 18.96], [-6.885, -3.241, 18.974], [-1.018, -1.343, 18.904], [-7.389, -5.943, 18.987], [-9.292, -0.135, 19.032], [-7.697, 1.112, 21.238], [-5.846, -4.88, 21.23], [-8.101, -1.698, 21.262], [-2.195, 0.19, 21.067], [-8.612, -4.441, 21.355], [-2.661, -2.574, 21.095], [-4.875, 0.676, 21.3], [-2.984, -5.259, 21.266], [-5.372, -2.088, 21.225], [-11.278, -3.989, 21.158]]}}], "notes_on_the_results": {"notes": ["in cells 1 and 2 the two interfaces together are rich in the semiconductor's anions, as the search could choose among a face's endings and add atoms; a real contact with fewer to draw on could have another barrier", "in all of its cells the two crystals have mixed, so the interface isn't abrupt: the barrier there is that of the mixed layer found, and not of the contact's own crystal and face, and the interface energy includes the heat of that reaction, as far as this thin cell and short search let it go", "the search could add or remove atoms at the chemical potentials given, as if from a reservoir, and the interface energy includes what that gained; had the two crystals been their only source, with pure elements left over or the alloy's proportions shifted, the same cells would give 0.64 J/m², or less if those elements reacted in turn", "along (001) this ordered alloy is a stack of pure planes, and the search tried only three of each face's four endings, so which parent compound's layer meets the contact, and a surplus of up to a plane, may come from that limit or from only a slight preference"]}, "run_times": ["structure search with the learned potential PET-MAD, 3 runs (150 to 197 atoms): 690 to 819 s each on 16 vCPUs (AMD EPYC).", "r²SCAN relaxation in our DFT code (197 atoms): 290 s on 60 vCPUs (Intel Xeon).", "r²SCAN single point in our DFT code (197 atoms): 416 s on 60 vCPUs (AMD EPYC).", "r²SCAN relaxation in our DFT code (150 atoms): 177 s on 16 vCPUs (AMD EPYC).", "r²SCAN single point in our DFT code (150 atoms): 146 s on 60 vCPUs (AMD EPYC)."]}